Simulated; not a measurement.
{"formula": "Pb2In3PaTe6", "space_group": "C2/m", "property": "refractive index and optical absorption", "method": {"name": "r²SCAN+rVV10 by independent particles, moved to HSE06's gap, without excitons, local fields, phonons or spin–orbit coupling", "program": "dft", "known_error": "In our tests on 54 crystals with direct gaps over 1.2 eV, it missed the refractive index measured below the gap by 3% on average, while Abbe numbers were about a quarter too high, and absorption near the edge was often only half the measured."}, "notes": ["The onsets share the error of HSE06's gap. In our three tests on gaps that end in an empty f level, HSE06 without spin–orbit coupling lay 0 to 1.1 eV above the measured optical gap.", "Coordinates of k are in the reciprocal axes of the conventional cell.", "The remaining notes are on the crystal's structure and ground state.", "Few compounds of Pa have been made, so a missing competing phase is likelier than usual.", "Without spin–orbit coupling, the gap in r²SCAN+rVV10 of a compound of Pb, Bi or Po can be far wider than the real one, as it is in PbTe and Bi₂Te₃.", "With spin–orbit coupling a gap in r²SCAN+rVV10 is usually too narrow, so it needn't be nearer the real one than the gap without."], "caution": "Some of these results are doubtful; see the notes after them.", "values": {"refractive_index_at_long_wavelengths": 3.83, "electronic_permittivity": 14.7, "refractive_index_at_589_nm": 4.21, "refractive_index_at_589_nm_by_polarisation": {"along b": 4.14, "perpendicular to the ab plane": 4.23, "along a": 4.25}, "birefringence_at_long_wavelengths": 0.113, "birefringence_at_589_nm": 0.113, "abbe_number": null, "onset_of_direct_absorption_at_1_per_μm_eV": 1.42, "onset_above_band_gap_eV": 0.49, "onset_of_direct_absorption_at_10_per_μm_eV": 1.65, "direct_absorption_at_589_nm_per_μm": 24, "efficiency_of_an_ideal_solar_cell_0.5_μm_thick_by_direct_absorption_percent": 19.4}, "structure": {"cell": {"a": 7.867, "b": 13.494, "c": 8.167, "beta": 108.29}, "sites": [["Pb", "4g", 0, 0.1661, 0], ["In", "2c", 0, 0, 0.5], ["In", "4h", 0, 0.3304, 0.5], ["Pa", "2b", 0, 0.5, 0], ["Te", "4i", 0.2703, 0, 0.2388], ["Te", "8j", 0.2314, 0.3444, 0.2297]], "relaxed_in": "r²SCAN+rVV10", "starting_structure": "a calculated one from the Alexandria database"}, "ground_state": {"method": "r²SCAN+rVV10", "program": "dft", "energy_above_hull_meV_per_atom": 33, "magnetic_order": "none"}, "notes_on_the_results": {"notes": ["Every transition is moved up by 0.55 eV, which makes the least direct gap 1.08 eV, as in HSE06. The band gap in HSE06 is 0.93 eV, and without phonons nothing is absorbed between the two.", "The transition across r²SCAN+rVV10's least direct gap, at the zone-boundary point k = (0, 0, 0.5), is forbidden or nearly so: its Kane energy 2|p|²/m is under 0.01 eV. The first transition at that point whose mean Kane energy is 1 eV or more lies 1.49 eV higher.", "Direct absorption that is under 1 per μm, but can still matter in a thick piece, begins at the least direct gap of 1.08 eV.", "Some polarisation reaches 1 per μm at 1.37 eV, and at 1.47 eV all of them do, a spread of 0.10 eV. The first polarisation lies at 36° from c and the last at 50° from c, 85° apart.", "Up to 8 eV, the mean ε₂, smoothed by 0.1 eV, has peaks of 10 at 2.0 eV and 31 at 3.1 eV.", "Light of 589 nm lies above the direct gap, so the index there is the real part of a complex one, which we haven't tested and which can change fast with the wavelength. The mean index rises by 0.5918 from 656 to 486 nm, for an Abbe number of 5.4, which doesn't count, since the crystal absorbs at or near those wavelengths.", "Sunlight (AM1.5G) offers 51.6 mA/cm² above the band gap of 0.93 eV, of which a film 500 nm thick on a mirror, with no reflection at its front, absorbs 33.2 by direct transitions. With only the radiative loss of a perfect absorber with that gap, a film's efficiency would be 19.4%. That is as uncertain as the absorption near the edge.", "The shift exceeds the gap that it corrects, so the strength of the absorption near the edge is uncertain. If p, d or f levels of Pb, Pa and Te form a band edge, spin–orbit coupling mixes them, which can brighten a weak or forbidden transition, though not one that parity forbids, and can shrink the spread between polarisations. r²SCAN+rVV10 misplaces the f levels of Pa, so the transitions from or to them are unreliable.", "Spin–orbit coupling, which is left out, narrows the least direct gap by 0.09 eV, and may move the onsets by as much."]}, "run_times": {"this_property": ["HSE06 single point with band energies (12 atoms, 36 k-points, bands at 4 k-points): 2.5 min on 32 vCPUs (Intel Xeon).", "HSE06 single point (12 atoms, 36 k-points): 86 s on 32 vCPUs (Intel Xeon).", "r²SCAN+rVV10 single point with independent-particle optics (12 atoms, 84 k-points, 171 bands, k·p interpolation between the k-points): 58 s on 16 vCPUs (Intel Xeon).", "r²SCAN+rVV10 single point with independent-particle optics (12 atoms, 84 k-points, 1 k-point for the optics, 33 empty bands): 35 s on 16 vCPUs (Intel Xeon).", "Together these used 2.5 vCPU-hours."]}}